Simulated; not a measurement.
{"material": "amorphous Si₀.₆Zn₀.₄O₁.₆ on monolayer WSe₂", "family": "amorphous insulators on monolayer channels", "design": {"channel": "WSe2", "host": "Si", "guest": "Zn", "share": 0.4, "nitrogen": 0}, "what": "one cell of amorphous Si₀.₆Zn₀.₄O₁.₆", "formula": "Zn19O75Si28", "method": "Quenched from the melt with the learned potential PET-MAD, which also gave the vibrations, and relaxed with its cell in r²SCAN (our DFT code). The gap with vibrations is from one snapshot, so its difference from the gap at rest is noisy. A gap is at Γ. It passes over one filled level for every 20 anions, and up to as many empty ones that are spread over fewer than ten atoms. The optical permittivity is from r²SCAN in VASP.", "check_against_measurements": {"summary": "This method failed its check, against 20 barriers for holes by photoemission on MoS₂ and WS₂ of one or more layers. A change of insulator was 1.31 eV off (root mean square), where 0.5 was allowed and predicting no change gives 1.28. The values were 1.0 eV off, and the worst, one each of TiO₂ and ZnO, 2.5 eV. Three changes of channel on silica were 0.95 eV off, against 0.57. Six conduction edges by internal photoemission were from 0.4 eV too low to 1.4 eV too high. These figures are from before hydrogen was tethered to the anions in the melt. The channel's gap, which the barrier for electrons subtracts, is unchecked, as are the density, the permittivity and the bonds.", "properties": {}}, "caveats": ["By our own rule, a cell is partly crystallised if its cations' strongest Bragg peak is over half a perfect crystal's. Glassy ones have 0.15 to 0.4 of it, and some lie between.", "The hybrid's gaps of these glasses can miss those of real films by about 2 eV either way. Silica's is 9.9 eV against a measured 8.9 (Afanas'ev and Stesmans, 2000)."], "quench_ps": 14.7, "partly_crystallised": false, "density_g_cm3": 3.109, "optical_permittivity_zz": 2.501, "gap_ev": {"r2scan": 3.469, "hse06": 4.743, "dielectric_dependent_pbe0": 7.066, "dielectric_dependent_pbe0_with_vibrations": 6.815}, "cations": {"Si": {"anions_around": 4.036, "median_bond_angstrom": 1.624}, "Zn": {"anions_around": 3.737, "median_bond_angstrom": 1.968}}, "largest_force_left_ev_angstrom": 0.036, "structure_from_learned_potential": {"lattice_angstrom": [[12.057, 0.0, 0.0], [0.0, 12.057, 0.0], [0.0, 0.0, 12.057]], "sites_fractional": [["O", 0.8275, 0.3019, 0.7702], ["O", 0.7782, 0.4617, 0.2441], ["O", 0.1577, 0.423, 0.9044], ["O", 0.4536, 0.7842, 0.6025], ["O", 0.7805, 0.906, 0.5043], ["O", 0.9388, 0.3366, 0.1545], ["O", 0.4358, 0.0817, 0.1473], ["Zn", 0.3582, 0.5603, 0.8119], ["O", 0.6255, 0.0666, 0.7277], ["O", 0.1192, 0.2963, 0.0797], ["O", 0.8085, 0.6575, 0.6224], ["O", 0.5757, 0.9848, 0.9309], ["O", 0.465, 0.6939, 0.8025], ["O", 0.4441, 0.1924, 0.7504], ["Si", 0.4056, 0.0182, 0.2621], ["O", 0.3978, 0.5938, 0.5213], ["Zn", 0.4387, 0.242, 0.1202], ["Si", 0.434, 0.1862, 0.4586], ["O", 0.6346, 0.8066, 0.2195], ["Zn", 0.2535, 0.8635, 0.9116], ["O", 0.9099, 0.1035, 0.8079], ["Zn", 0.1433, 0.4479, 0.7346], ["Zn", 0.0684, 0.4345, 0.1593], ["Si", 0.0082, 0.7761, 0.8587], ["Zn", 0.7826, 0.8173, 0.8937], ["Zn", 0.9177, 0.6332, 0.0572], ["Si", 0.1897, 0.2496, 0.5218], ["O", 0.9036, 0.1597, 0.5583], ["O", 0.01, 0.9908, 0.6491], ["Si", 0.8594, 0.2116, 0.8631], ["Si", 0.8532, 0.7013, 0.2803], ["Si", 0.9952, 0.0068, 0.7798], ["O", 0.2754, 0.018, 0.9618], ["O", 0.3595, 0.44, 0.3455], ["Zn", 0.9299, 0.6058, 0.7073], ["Zn", 0.4429, 0.3133, 0.8887], ["Si", 0.9969, 0.2156, 0.0757], ["O", 0.1778, 0.3168, 0.405], ["O", 0.9446, 0.8976, 0.8424], ["O", 0.8814, 0.8218, 0.3272], ["Zn", 0.9912, 0.4583, 0.928], ["O", 0.8057, 0.7072, 0.1488], ["Si", 0.6925, 0.774, 0.1034], ["O", 0.5809, 0.4903, 0.3484], ["Zn", 0.4671, 0.6981, 0.9738], ["O", 0.7173, 0.4744, 0.6916], ["Si", 0.3212, 0.8151, 0.1629], ["O", 0.7862, 0.2392, 0.3061], ["O", 0.8105, 0.0264, 0.3181], ["O", 0.6945, 0.8658, 0.7705], ["Zn", 0.196, 0.637, 0.0116], ["Si", 0.2074, 0.3194, 0.973], ["O", 0.7514, 0.8774, 0.0376], ["Si", 0.8002, 0.1293, 0.2289], ["Si", 0.2289, 0.4392, 0.372], ["O", 0.5386, 0.2301, 0.9883], ["O", 0.7448, 0.176, 0.9282], ["O", 0.5342, 0.7399, 0.4082], ["O", 0.1181, 0.0227, 0.8275], ["Zn", 0.1696, 0.7649, 0.6669], ["O", 0.2421, 0.5739, 0.6858], ["O", 0.2118, 0.739, 0.1586], ["Si", 0.5951, 0.9579, 0.7994], ["Si", 0.6617, 0.2763, 0.9753], ["O", 0.2875, 0.8197, 0.7584], ["O", 0.2023, 0.5107, 0.4816], ["O", 0.9025, 0.707, 0.9091], ["O", 0.2164, 0.7237, 0.5268], ["Si", 0.4854, 0.3948, 0.3229], ["Si", 0.2658, 0.6035, 0.5539], ["O", 0.3321, 0.3212, 0.0186], ["O", 0.6498, 0.3645, 0.8705], ["O", 0.8569, 0.4872, 0.0295], ["O", 0.9432, 0.265, 0.9543], ["O", 0.0298, 0.7351, 0.7321], ["Zn", 0.4303, 0.0007, 0.0061], ["O", 0.3236, 0.2194, 0.5316], ["O", 0.0643, 0.5669, 0.0616], ["Si", 0.7132, 0.5141, 0.3497], ["O", 0.1179, 0.7769, 0.933], ["Zn", 0.3298, 0.2926, 0.6958], ["O", 0.7522, 0.4832, 0.4782], ["O", 0.6062, 0.6263, 0.5732], ["Zn", 0.1143, 0.6488, 0.2405], ["O", 0.9794, 0.9833, 0.44], ["O", 0.4741, 0.9145, 0.7663], ["O", 0.337, 0.6095, 0.9622], ["Zn", 0.7552, 0.8159, 0.6231], ["O", 0.6921, 0.1114, 0.1554], ["Si", 0.8592, 0.9323, 0.4007], ["O", 0.3702, 0.8382, 0.0356], ["O", 0.6175, 0.7066, 0.019], ["Si", 0.5506, 0.1656, 0.6748], ["O", 0.9932, 0.4865, 0.7718], ["Si", 0.1676, 0.0913, 0.9331], ["O", 0.1623, 0.4935, 0.2696], ["O", 0.4221, 0.7506, 0.226], ["O", 0.5004, 0.9378, 0.3136], ["O", 0.3036, 0.9336, 0.2284], ["O", 0.1777, 0.3176, 0.6376], ["O", 0.5159, 0.1292, 0.5486], ["O", 0.9632, 0.6298, 0.2667], ["O", 0.0717, 0.1056, 0.0259], ["Si", 0.5236, 0.8071, 0.2942], ["Si", 0.4958, 0.6845, 0.5234], ["Si", 0.7049, 0.3541, 0.747], ["Si", 0.8215, 0.404, 0.1299], ["O", 0.634, 0.2733, 0.6667], ["Si", 0.7201, 0.5583, 0.5872], ["O", 0.3882, 0.4102, 0.7811], ["O", 0.4981, 0.2945, 0.415], ["Zn", 0.6891, 0.0254, 0.0338], ["O", 0.9127, 0.1356, 0.1492], ["O", 0.502, 0.3535, 0.2012], ["O", 0.3857, 0.1098, 0.3588], ["Zn", 0.8286, 0.2095, 0.4427], ["Si", 0.0013, 0.0708, 0.5393], ["O", 0.7507, 0.6445, 0.3471], ["O", 0.2008, 0.2133, 0.8876], ["Si", 0.4192, 0.7971, 0.7321], ["O", 0.1176, 0.137, 0.5179], ["O", 0.7216, 0.3299, 0.0805]]}, "structure_after_r2scan": {"lattice_angstrom": [[11.805, -0.193, 0.271], [-0.193, 12.298, 0.091], [0.271, 0.091, 11.889]], "sites_fractional": [["O", 0.8343, 0.3043, 0.7633], ["O", 0.779, 0.4581, 0.2467], ["O", 0.1621, 0.4194, 0.902], ["O", 0.452, 0.7782, 0.6034], ["O", 0.7737, 0.9064, 0.5022], ["O", 0.9358, 0.3359, 0.149], ["O", 0.4222, 0.0848, 0.1518], ["Zn", 0.3618, 0.5558, 0.8179], ["O", 0.6318, 0.0723, 0.7252], ["O", 0.1218, 0.2919, 0.0797], ["O", 0.8109, 0.6605, 0.6263], ["O", 0.5779, 0.9828, 0.9295], ["O", 0.4762, 0.7014, 0.8071], ["O", 0.4472, 0.1947, 0.755], ["Si", 0.3993, 0.016, 0.2683], ["O", 0.399, 0.5933, 0.5135], ["Zn", 0.4347, 0.2424, 0.1257], ["Si", 0.4329, 0.1823, 0.462], ["O", 0.6403, 0.8141, 0.2167], ["Zn", 0.2499, 0.865, 0.9186], ["O", 0.9148, 0.1077, 0.8029], ["Zn", 0.1423, 0.4468, 0.7312], ["Zn", 0.0708, 0.4306, 0.1591], ["Si", 0.0018, 0.7838, 0.8608], ["Zn", 0.7504, 0.7905, 0.8917], ["Zn", 0.9158, 0.6282, 0.0492], ["Si", 0.1873, 0.2461, 0.5314], ["O", 0.8967, 0.1552, 0.5551], ["O", 0.9959, 0.9845, 0.6445], ["Si", 0.8655, 0.2144, 0.8558], ["Si", 0.8542, 0.7047, 0.2812], ["Si", 0.9968, 0.0096, 0.7762], ["O", 0.2741, 0.0192, 0.9548], ["O", 0.3572, 0.4356, 0.3492], ["Zn", 0.931, 0.6135, 0.7164], ["Zn", 0.4542, 0.3139, 0.8866], ["Si", 0.9961, 0.2165, 0.0683], ["O", 0.1723, 0.3138, 0.4145], ["O", 0.9512, 0.9055, 0.8513], ["O", 0.881, 0.8248, 0.3236], ["Zn", 0.994, 0.4556, 0.9293], ["O", 0.8152, 0.7128, 0.1464], ["Si", 0.7064, 0.7833, 0.1026], ["O", 0.5786, 0.4868, 0.353], ["Zn", 0.4707, 0.7049, 0.9757], ["O", 0.718, 0.4767, 0.6955], ["Si", 0.3197, 0.8155, 0.1683], ["O", 0.7718, 0.23, 0.3061], ["O", 0.8022, 0.0213, 0.3113], ["O", 0.697, 0.8702, 0.7672], ["Zn", 0.1937, 0.6435, 0.0141], ["Si", 0.2151, 0.3208, 0.9709], ["O", 0.7672, 0.8827, 0.0298], ["Si", 0.7891, 0.1253, 0.2257], ["Si", 0.2237, 0.4352, 0.3787], ["O", 0.5351, 0.2181, 0.9899], ["O", 0.7481, 0.1751, 0.9268], ["O", 0.54, 0.7453, 0.4075], ["O", 0.1254, 0.0379, 0.8081], ["Zn", 0.1769, 0.7661, 0.667], ["O", 0.2476, 0.5727, 0.6901], ["O", 0.2104, 0.735, 0.1643], ["Si", 0.5991, 0.9614, 0.7952], ["Si", 0.6613, 0.2675, 0.9785], ["O", 0.2892, 0.814, 0.7666], ["O", 0.1971, 0.5067, 0.4888], ["O", 0.8909, 0.707, 0.9034], ["O", 0.2146, 0.7161, 0.525], ["Si", 0.4842, 0.3922, 0.3217], ["Si", 0.2654, 0.6007, 0.5547], ["O", 0.3384, 0.3276, 0.02], ["O", 0.6507, 0.3562, 0.8719], ["O", 0.8507, 0.4847, 0.0257], ["O", 0.9488, 0.2694, 0.946], ["O", 0.029, 0.746, 0.7321], ["Zn", 0.4299, 0.0112, 0.0063], ["O", 0.3228, 0.2188, 0.5396], ["O", 0.061, 0.5614, 0.0624], ["Si", 0.7129, 0.515, 0.3513], ["O", 0.109, 0.7764, 0.9397], ["Zn", 0.326, 0.2897, 0.7092], ["O", 0.7553, 0.4897, 0.4794], ["O", 0.6067, 0.6263, 0.5746], ["Zn", 0.1157, 0.6404, 0.2534], ["O", 0.9767, 0.9899, 0.4295], ["O", 0.4771, 0.9178, 0.7586], ["O", 0.3389, 0.6119, 0.9669], ["Zn", 0.7611, 0.8138, 0.6222], ["O", 0.6828, 0.1048, 0.1504], ["Si", 0.8554, 0.9337, 0.3942], ["O", 0.3694, 0.8438, 0.0378], ["O", 0.6316, 0.7189, 0.0114], ["Si", 0.5552, 0.1678, 0.6744], ["O", 0.9939, 0.4938, 0.7737], ["Si", 0.1722, 0.0957, 0.9204], ["O", 0.1575, 0.4871, 0.2756], ["O", 0.4234, 0.7547, 0.2272], ["O", 0.4997, 0.9402, 0.311], ["O", 0.2976, 0.9271, 0.2391], ["O", 0.1728, 0.3123, 0.6481], ["O", 0.5187, 0.1307, 0.5493], ["O", 0.9614, 0.6312, 0.2806], ["O", 0.0691, 0.1101, 0.0124], ["Si", 0.5249, 0.8131, 0.2943], ["Si", 0.4987, 0.684, 0.5227], ["Si", 0.7101, 0.354, 0.7445], ["Si", 0.8176, 0.4004, 0.1296], ["O", 0.6412, 0.2759, 0.6612], ["Si", 0.7219, 0.5619, 0.59], ["O", 0.3964, 0.411, 0.7807], ["O", 0.497, 0.2885, 0.408], ["Zn", 0.701, 0.0223, 0.0253], ["O", 0.907, 0.1376, 0.144], ["O", 0.501, 0.3584, 0.1958], ["O", 0.3802, 0.1011, 0.37], ["Zn", 0.8198, 0.2016, 0.4412], ["Si", 0.9942, 0.068, 0.5361], ["O", 0.7427, 0.6451, 0.3419], ["O", 0.2185, 0.2178, 0.8825], ["Si", 0.4239, 0.7978, 0.7356], ["O", 0.1166, 0.1328, 0.5255], ["O", 0.7179, 0.3227, 0.0835]]}, "run_times": ["r²SCAN and HSE06 on the channel in our DFT code, 2 runs (3 to 12 atoms): 24 to 45 s each on 16 vCPUs (AMD EPYC, Intel Xeon).", "melt, quench and vibrations of the glass with PET-MAD, 6 runs (122 atoms): 2,697 to 2,878 s each on 4 vCPUs (AMD EPYC).", "r²SCAN relaxation of the glass in our DFT code, 6 runs (122 atoms): 126 to 571 s each on 16 vCPUs (AMD EPYC).", "levels of the glass in our DFT code, once with HSE06 and twice with dielectric-dependent PBE0, 6 runs (122 atoms): 327 to 567 s each on 16 vCPUs (AMD EPYC, Intel Xeon).", "melt and quench of the film with PET-MAD, 16 runs (155 atoms): 1,751 to 3,048 s each on 4 vCPUs (AMD EPYC).", "relaxation of the sheet on the film with PET-MAD and D3, 16 runs (191 atoms): 225 to 1,065 s each on 4 vCPUs (AMD EPYC).", "r²SCAN+rVV10 relaxation of the stack in our DFT code, 16 runs (191 atoms): 89 to 260 s each on 16 vCPUs (AMD EPYC, Intel Xeon)."]}